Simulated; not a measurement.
{"formula": "Y6PtSe3S2", "space_group": "C2/m", "property": "plasma frequency and Fermi velocity", "method": {"name": "r²SCAN", "program": "The DFT code and BoltzTraP2 26.3.1", "known_error": "In our tests on 28 metals, its plasma frequencies missed the measured ones by 13% in the median and were mostly too high, most of all in the magnets Fe and FeSn, at 1.7 and 2.6 times the measured."}, "notes": ["BoltzTraP2 interpolated the bands from 4521 irreducible k-points. The sums over the Fermi surface are at 300 K, without spin–orbit coupling. The plasma frequency is Drude's, unscreened. All electrons are taken to have one mean free path λ, which isn't calculated. Correlations that make electrons heavier are left out."], "values": {"plasma_frequency_eV": 2.57, "rms_fermi_velocity_1e5_m_per_s": 3.6, "resistivity_times_mean_free_path_1e-16_ohm_m2": 29.1, "lowest_plasma_frequency_eV": 1.9, "highest_plasma_frequency_eV": 3.01, "resistivity_times_mean_free_path_along_best_axis_1e-16_ohm_m2": 22.8, "resistivity_times_mean_free_path_along_worst_axis_1e-16_ohm_m2": 48.5}, "structure": {"cell": {"a": 17.741, "b": 3.974, "c": 8.176, "beta": 103.77}, "sites": [["Y", "4i", 0.1635, 0, 0.0931], ["Y", "4i", 0.1702, 0, 0.5724], ["Y", "4i", 0.4974, 0, 0.7639], ["Pt", "2a", 0, 0, 0], ["Se", "2c", 0, 0, 0.5], ["Se", "4i", 0.3306, 0, 0.1697], ["S", "4i", 0.3309, 0, 0.6627]], "relaxed_in": "r²SCAN", "starting_structure": "a calculated one from the Alexandria database"}, "ground_state": {"method": "r²SCAN", "program": "dft", "energy_above_hull_meV_per_atom": 14, "magnetic_order": "none"}, "notes_on_the_results": {"notes": ["The plasma frequency is 3.01 eV along b, 2.68 at 2° from the normal to the ab plane and 1.90 at 2° from a, with a root mean square of 2.57. On their own k-mesh, these sums have 0.46 states per eV and atom at the Fermi level.", "The resistivity times λ is 22.8 × 10⁻¹⁶ Ω m² along b, 25.8 at 5° from the normal to the ab plane and 48.5 at 5° from a, with a harmonic mean of 29.1."]}, "run_times": {"this_property": ["r²SCAN single point with band energies, 11 runs (12 atoms, 160 k-points): from 15 s (bands at 86 k-points) to 63 s (bands at 1,507 k-points) on 16 vCPUs (AMD EPYC), summing to 6.4 min.", "BoltzTraP2, band interpolation and Boltzmann transport, 4 runs (12 atoms, 4 bands): from 4 s (86 irreducible k-points) to 15 s (1,453 irreducible k-points) on 4 vCPUs (AMD EPYC), summing to 29 s.", "BoltzTraP2, band interpolation and Boltzmann transport (12 atoms, 4 bands, 4,521 irreducible k-points): 43 s on 32 vCPUs (Intel Xeon).", "Together these used 2.1 vCPU-hours."]}}